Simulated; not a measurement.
{"formula": "La2Mg4RuCu", "space_group": "Amm2", "property": "Bader charges", "method": {"name": "r²SCAN, with Bader's analysis of the density", "program": "our DFT code", "known_error": "In our tests on over 100 crystals, our DFT code's and VASP's mean charges of an element differed by 0.01 e in the median, and by about 0.3 e at most, in perchlorates, where our DFT code's match a calculation with all the electrons."}, "notes": ["Sites are numbered by element in the order of the structure's list, and are given only where an element's atoms differ by 0.05 e or more.", "A Bader charge is not an oxidation state: in a salt it's usually smaller, and in an alloy it also counts how the atoms share the space.", "Our own script averages the atoms' charges, and gives any maximum of the density on a bond between two like atoms of a non-metal or metalloid to those atoms.", "Electrons between the atoms, as in an electride, count as an atom's unless the density has a maximum there."], "caution": "The crystal's structure or ground state is in some doubt; see the notes after the results.", "structure": {"cell": {"a": 8.088, "b": 4.509, "c": 10.247}, "sites": [["La", "2a", 0, 0, 0], ["La", "2b", 0.5, 0, 0.1005], ["Mg", "4c", 0.1957, 0, 0.7007], ["Mg", "4c", 0.3008, 0, 0.385], ["Ru", "2a", 0, 0, 0.2327], ["Cu", "2b", 0.5, 0, 0.815]], "relaxed_in": "r²SCAN", "starting_structure": "a calculated one from the Open Quantum Materials Database"}, "values": {"mean_charges_e": {"La": 1.03, "Mg": 0.96, "Ru": -3.37, "Cu": -2.53}, "charges_of_unlike_sites_e": {"La1": 0.98, "La2": 1.08, "Mg1": 1.12, "Mg2": 0.79}, "mean_basin_volumes_Å3": {"La": 27.2, "Mg": 12.8, "Ru": 44.8, "Cu": 36.6}}, "ground_state": {"method": "r²SCAN", "program": "our DFT code", "energy_above_hull_meV_per_atom": 4, "magnetic_order": "none"}, "notes_on_the_results": {"notes": ["The remaining notes are on the crystal's structure and ground state.", "The crystal's relaxation moved far from the starting structure."]}, "run_times": {"this_property": ["Our DFT code, r²SCAN single point with Bader charges (8 atoms, 480 k-points): 42 s on 4 vCPUs (AMD EPYC)."]}}